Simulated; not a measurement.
{"formula": "BaIrF6", "space_group": "R-3", "property": "pair of antisites", "of": {"defect": "Ba and Ir on each other's sites", "charge": 0}, "method": {"name": "r²SCAN supercell, relaxed in a fixed cell", "program": "dft", "known_error": "It wasn't checked against measurement; in our tests larger cells changed it by up to 0.52 eV, and may change it by more where the two atoms aren't neighbours or leave their sites."}, "notes": ["Only the neutral defect was calculated, though in a crystal with a gap a charged one may cost less.", "The values leave out spin–orbit coupling.", "The remaining notes are on the crystal's structure and ground state.", "With spin–orbit coupling a gap in r²SCAN is usually too narrow, so it needn't be nearer the real one than the gap without.", "The magnetic orders were compared without spin–orbit coupling, which is strong on Ir, and can change which is lowest.", "r²SCAN can choose the wrong magnetic order, or give one to a crystal that really has none."], "caution": "The crystal's structure or ground state is in some doubt; see the notes after the results.", "values": {"energy_to_exchange_two_nearby_atoms_eV": null}, "structure": {"cell": {"a": 7.387, "c": 7.267}, "sites": [["Ba", "3a", 0, 0, 0], ["Ir", "3b", 0, 0, 0.5], ["F", "18f", 0.068, 0.2318, 0.6664]], "relaxed_in": "r²SCAN", "starting_structure": "a measured one from the Crystallography Open Database"}, "ground_state": {"method": "r²SCAN", "program": "dft", "energy_above_hull_meV_per_atom": 0, "magnetic_order": "ferromagnetic", "kind_of_order_is_decided_in_this_method": false}, "notes_on_the_results": {"notes": ["Its energy isn't settled. Of the 8 atoms over 5.0 Å away, it moves 1 by more than the 0.5 Å that is allowed. The largest such move is F's 0.60 Å, so the supercell may be too small for it, or the crystal unstable. In a supercell of 64 atoms that repeats every 10.0 Å, the calculation gave 5.10 eV for the exchange of Ba–Ir (3.63 Å). The swap is set against the supercell relaxed without it, which lies 0.04 eV above the undistorted crystal. A lone swap's energy in this crystal may be very different, so nothing here counts as a value. A learned potential (PET-OMat) gave DFT its first guess.", "The remaining notes are on the crystal's structure and ground state.", "Learned potentials relaxed some other structures of this formula and put them higher, and DFT didn't calculate them, so one may still be lower.", "The magnetic order is undecided, since the lowest states are too close to rank with confidence.", "A distortion to a lower symmetry strains the crystal by up to 2.4% and shifts atoms by up to 0.02 Å, which is averaged out in the structure that is given.", "Without a U, the gap in r²SCAN of a compound with moments on an open d shell can be several times too narrow."]}, "run_times": {"this_property": ["The learned potential PET-OMat, relaxations of a supercell with an antisite pair (64 atoms, 1 defect position): 1.9 min on 16 vCPUs (AMD EPYC).", "r²SCAN relaxation in a fixed cell, 3 runs (64 atoms, 12 k-points, spin-polarised, 7 steps): 1.9 to 2.7 min each on 16 vCPUs (AMD EPYC), summing to 6.9 min.", "r²SCAN single point, 11 runs (spin-polarised): from 19 s (8 atoms, 384 k-points) to 3.7 min (64 atoms, 48 k-points) on 16 vCPUs (AMD EPYC), summing to 16 min.", "r²SCAN single point (8 atoms, 96 k-points, spin-polarised): 13 s on 4 vCPUs (AMD EPYC).", "Together these used 6.7 vCPU-hours.", "Its runs, timed or not, include those on the perfect crystal."]}}